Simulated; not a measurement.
{"molecule": "OsOF4", "what": "The cross section and rate for the ionisation of tetrafluorooxoosmium by electrons, with its polarisability, in the gas", "formula": "F4OOs", "about": "Each species is calculated as one molecule in vacuum, in its lowest form found. Molecules are chosen to fill series, and some have never been made.", "series": ["The ions of MOF4, in the gas", "The ions of OsOFₙ, in the gas"], "method": {"structure": "The lowest form found of the neutral, a singlet, from starts that the learned potential OrbMol-v2 proposed. It was relaxed in ωB97X-D3(BJ), in PySCF.", "cross_section": "The binary-encounter-Bethe (BEB) model of Kim and Rudd (Phys. Rev. A 50, 3954), a formula with no fitted constant, on the binding and kinetic energies of Hartree–Fock orbitals from PySCF 2.15.1. Those are in def2-TZVP. The level with the largest share (100%) of the orbital that ωB97X-D3(BJ)'s ion lacks is moved to ωB97M-V's vertical ionisation energy, as is any that lies above that, and the others keep Hartree–Fock's energies, which are often too deep. The rates depend strongly on those levels, so they're rougher than the peak. It's the total over all the ions that a collision gives, but leaves out excitation followed by autoionisation. Orbitals of like energies are listed together. Atoms beyond Ne have that basis uncontracted, and SBKJC core potentials, after Huo and Kim (Chem. Phys. Lett. 319, 576). Ionisation from those cores is left out.", "on_G₀W₀'s_levels": "The same sum, on ωB97X-D3(BJ)'s orbitals in that basis, with their binding energies from PySCF's G₀W₀ (density-fitted, by analytic continuation), and with no level moved. Each estimates a band of the photoelectron spectrum, without spin–orbit coupling, though beyond about 20 eV a real band often breaks up into satellites. Levels that DFT puts deeper than 40 eV only keep DFT's energies, and are marked so. A level's make-up is Löwdin's, in the free atoms' orbitals.", "dipole_and_polarisability": "ωB97M-V without its VV10 term, in PySCF, with all electrons in x2c-TZVPPall and diffuse functions. The polarisability is the electronic part alone, from the dipole in small static fields."}, "checks_against_measurements": ["On 1 measured peak cross section of a transition metal's compound, BEB on Hartree–Fock's levels is off by 0.30 Å² (2.0%), but that is too few to judge. BEB on G₀W₀'s levels is off by 9.7%.", "The rates, and the cross sections away from the peak, aren't checked.", "On 23 measured first photoelectron bands of transition metals' compounds (mostly closed shells), G₀W₀ is off by a mean of 0.25 eV (2.6%) and at most 0.7 eV, which passes the limit of 5% that was set beforehand. Their deeper levels aren't checked.", "On 16 measured polarisabilities (of hydrides, halides, three metallocenes and OsO4), ωB97M-V is off by a mean of 0.31 Å³ (3.6%), which passes the limit of 6% that was set beforehand, as do its trends. It had no case like this one, so this counts as unchecked."], "vertical_ionisation_energy_eV": {"ωB97M-V": 11.53, "PBE0-D3(BJ)": 11.23, "r²SCAN-D4": 10.69, "B2GP-PLYP-D3(BJ)": 11.12, "CCSD(T)": 11.31}, "Hartree–Fock_orbitals_[binding_eV,kinetic_eV,electrons]": [[14.5, 81.6, 2, "moved to the ionisation energy"], [17.3, 77.3, 4], [17.8, 90.1, 4], [18.2, 84.5, 4], [18.8, 79.9, 6], [20.1, 75.1, 2], [21.0, 75.9, 2], [21.4, 66.2, 6], [21.9, 65.8, 2], [39.0, 83.9, 2], [43.5, 105.8, 8], [70.4, 56.9, 6], [115.7, 43.1, 2], [565.2, 794.7, 2], [716.5, 1013.5, 8]], "BEB_cross_section_Å²": {"12 eV": 0.0224, "15 eV": 0.178, "20 eV": 0.716, "30 eV": 3.25, "50 eV": 6.27, "70 eV": 7.65, "100 eV": 8.4, "200 eV": 7.94, "500 eV": 5.36, "1000 eV": 3.44}, "its_peak": {"eV": 122, "Å²": 8.5}, "BEB_rate_coefficient_for_Maxwellian_electrons_m³_per_s": {"kT = 2 eV": {"value": 2.8e-17, "with_the_methods'_highest_and_lowest_ionisation_energies": [2.8e-17, 4.4e-17]}, "kT = 3 eV": {"value": 3.4e-16, "with_the_methods'_highest_and_lowest_ionisation_energies": [3.4e-16, 4.4e-16]}, "kT = 5 eV": {"value": 3.7e-15, "with_the_methods'_highest_and_lowest_ionisation_energies": [3.7e-15, 4.1e-15]}, "kT = 10 eV": {"value": 3.1e-14, "with_the_methods'_highest_and_lowest_ionisation_energies": [3.1e-14, 3.3e-14]}}, "on_G₀W₀'s_levels": {"G₀W₀_levels_[binding_eV,kinetic_eV,electrons,make-up]": [[11.2, 81.5, 2, "59% Os 5d, 39% F 2p"], [14.8, 95.3, 2, "100% F 2p"], [15.2, 87.2, 6, "87% F 2p"], [15.7, 85.8, 4, "95% F 2p"], [16.1, 78.5, 6, "74% F 2p, 23% O 2p"], [17.6, 77.2, 2, "74% F 2p"], [18.3, 63.7, 2, "60% F 2p, 39% Os 5d"], [18.5, 77.3, 2, "67% F 2p, 27% Os 5d"], [18.7, 63.0, 4, "38% Os 5d, 30% F 2p"], [18.8, 68.1, 2, "34% O 2p, 31% Os 5d"], [32.6, 85.2, 2, "79% O 2s"], [37.0, 106.7, 8, "91% F 2s"], [61.9, 57.0, 4, "98% Os 5p", "DFT's"], [63.4, 56.4, 2, "96% Os 5p", "DFT's"], [103.1, 43.7, 2, "98% Os 5s", "DFT's"], [527.8, 793.9, 2, "100% O 1s", "DFT's"], [674.6, 1012.9, 8, "100% F 1s", "DFT's"]], "BEB_cross_section_Å²": {"12 eV": 0.0406, "15 eV": 0.212, "20 eV": 1.64, "30 eV": 4.89, "50 eV": 8.37, "70 eV": 9.83, "100 eV": 10.5, "200 eV": 9.66, "500 eV": 6.39, "1000 eV": 4.07}, "its_peak": {"eV": 112, "Å²": 10.6}, "BEB_rate_coefficient_for_Maxwellian_electrons_m³_per_s": {"kT = 2 eV": 4.8e-17, "kT = 3 eV": 6.2e-16, "kT = 5 eV": 6.2e-15, "kT = 10 eV": 4.6e-14}, "agreement": "Its first level, at 11.22 eV, is 2% below ωB97M-V's vertical ionisation energy without its spin–orbit shift. Its peak is 24% above that on Hartree–Fock's levels, and its rate at kT = 3 eV is 83% above theirs."}, "in_ωB97M-V": {"dipole_moment_D": 1.93, "mean_polarisability_Å³": 6.58}, "atoms_in_ωB97X-D3(BJ)_Å": "Os 0.000 0.000 0.000; O -0.985 -1.281 0.127; F -0.703 1.458 0.911; F 1.496 -0.427 -1.014; F -0.434 1.016 -1.492; F 1.232 0.017 1.389", "run_times": ["ωB97X-D3(BJ) relaxations of a neutral species, with its vibrations, and its single points in four functionals and with spin–orbit coupling, and its ions at that structure, its Hartree–Fock orbitals and its dipole in small fields, in PySCF (6 atoms): 1,477 s on 8 vCPUs (AMD EPYC).", "ωB97X-D3(BJ) single points of a neutral and its cation, with the neutral's Hartree–Fock orbitals and G0W0 levels, in PySCF (6 atoms): 53 s on 4 vCPUs (AMD EPYC)."]}